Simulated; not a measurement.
{"formula": "Sr2MgMoO6", "space_group": "I4/m", "property": "lattice thermal conductivity", "of": {"temperature_K": 600}, "method": {"name": "the phonons' Boltzmann equation with three-phonon, four-phonon and isotope scattering, and wave-like tunnelling between branches, on forces from r²SCAN", "program": "The DFT code, phono3py 4.13 and FourPhonon 1.3, with our own scripts for the force constants", "known_error": "In our tests near 300 K, some in PBEsol, crystals that were too anharmonic for this method or had imaginary modes came out at 0.3 to 4 times the measured value."}, "notes": ["An element's sites are numbered in the order in which the structure lists them.", "Wavevectors q are in the reciprocal axes of the conventional cell.", "The remaining notes are on the crystal's structure and ground state.", "A measured crystal that otherwise matches it is reported with a distortion to a lower symmetry, which the calculated one lacks.", "The gap in r²SCAN is typically 20 to 30% too narrow, by our tests."], "caution": "Some of these results are doubtful; see the notes after them.", "structure": {"cell": {"a": 5.559, "c": 7.959}, "sites": [["Sr", "4d", 0, 0.5, 0.25], ["Mg", "2a", 0, 0, 0], ["Mo", "2b", 0, 0, 0.5], ["O", "4e", 0, 0, 0.259], ["O", "8h", 0.2239, 0.2946, 0]], "relaxed_in": "r²SCAN", "starting_structure": "a measured one from the Crystallography Open Database"}, "values": {"conductivity_W_per_m_K": null}, "ground_state": {"method": "r²SCAN", "program": "dft", "energy_above_hull_meV_per_atom": 0, "magnetic_order": "none"}, "notes_on_the_results": {"notes": ["The conductivity isn't settled, since at 600 K the calculated widths of its phonons are on average 9.1% of their frequencies, and we trust this perturbation theory only up to 8%. The fitted force constants give no imaginary phonon.", "The solution itself came to 1.62 W/(m K), as a mean over directions. That and the figures below may be far off, and count as no values. In our tests, crystals that were too anharmonic mostly came out at 0.4 to 0.9 times their measured conductivities, but CuI at 4 times. The force constants were fitted to the forces in 128 randomly displaced supercells, with Born charges found by perturbation theory with r²SCAN.", "By direction, the solution came to 1.56 W/(m K) in the plane of a and b, and 1.75 along c.", "The heat capacity is 3.14 MJ/(m³ K). In displacements as large as classical thermal motion's, the cubic forces are 21% of the harmonic ones. The strongest bonds set that figure, which says little of a loosely held atom. Over all the modes, most of which carry little heat, the phonons' widths are on average 9.1% of their frequencies. Four-phonon collisions make 26% of the scattering of those that carry the heat.", "Half of the heat is carried by phonons below 146 cm⁻¹, and nine tenths below 410, in a spectrum that reaches 821 and whose widest gap runs from 490 to 558. Half is carried by free paths of over 0.81 nm, in modes that hold 7.6% of the heat capacity. Half is carried by phonons that are faster than 2.6 km/s, and half by those that live longer than 0.35 ps. These medians follow whichever modes still carry the heat, so more scattering can raise them.", "By frequency, in steps of 100 cm⁻¹ from zero, the shares of the heat are 42, 21, 10, 17, 5 and 3%, with 3% above 600. By branch, counted from the lowest at each wavevector, the first 6 carry 11, 20, 7, 4, 3 and 2%, and the other 24 together 51%.", "These are the 8 modes with the largest shares of the heat on this mesh of 810 wavevectors, each with its number of equivalent wavevectors, its frequency, speed and lifetime, and their joint share: branch 2 at q = (1/9, 0, 0), ×4, 26 cm⁻¹, 3.8 km/s, 11 ps, 4.6%; branch 3 at q = (0, 0, 1/5), ×2, 56 cm⁻¹, 6.2 km/s, 2.9 ps, 2.2%; branch 3 at q = (1/9, 0, 0), ×4, 46 cm⁻¹, 6.6 km/s, 1.5 ps, 2.0%; branch 2 at q = (1/9, 1/9, 1/5), ×8, 49 cm⁻¹, 3.5 km/s, 2.7 ps, 1.8%; branch 2 at q = (1/9, 1/9, 0), ×4, 37 cm⁻¹, 3.7 km/s, 4.4 ps, 1.6%; branch 4 at q = (1/9, 1/9, 0), ×4, 63 cm⁻¹, 6.2 km/s, 1.5 ps, 1.6%; branch 1 at q = (1/9, 0, 1/5), ×8, 38 cm⁻¹, 3.2 km/s, 2.2 ps, 1.4%; branch 2 at q = (1/9, 0, 1/5), ×8, 39 cm⁻¹, 3.3 km/s, 2.0 ps, 1.4%. The modes nearest Γ also stand for the longer waves that the mesh misses, so their shares, and those of the lowest frequencies, depend on the mesh. The four-phonon rates are sampled at random, so the lifetime and share of a mode that is scattered mostly that way can be far off.", "It would be 25% higher without four-phonon scattering, the same with one isotope of each element, and 1% lower by relaxation times, which treat every collision as resisting the flow. Tunnelling between modes gives 43% of it, or 0.70 W/(m K), which is left out of the shares of the heat above. Our own correction for the longest sound waves, which phono3py's mesh samples poorly, gives 4% of the conductivity. In grains of 100 nm, whose walls scatter every phonon, it is 1.58 W/(m K), or 98% as much. Of the heat in those grains, tunnelling aside, half is carried below 155 cm⁻¹ and nine tenths below 414, and the lowest three branches carry 37%. With the bulk crystal's tunnelling, the conductivity within such a grain is 1.52 W/(m K) along a, 1.52 along b and 1.72 along c. Tunnelling isn't calculated again for the mean values without four-phonon scattering, with one isotope of each element and in grains, but is held at 0.70 W/(m K).", "By the fitted force constants, the lowest optical mode at Γ is 47 cm⁻¹, with 94% of its kinetic energy on O (51% on O1 and 43% on O2); and the lowest mode of the waves that double the cell, at q = (1/2, 1/2, 0), is 43 cm⁻¹, with 71% of its kinetic energy on O (36% on O1 and 35% on O2) and 29% on Sr.", "At 600 K its phonons are strongly damped. Heat then also shifts their frequencies, which is left out, and can change the value by a third or more.", "A separate calculation of its harmonic spectrum, by frozen waves, found no imaginary mode at its own wavevectors.", "The remaining notes are on the crystal's structure and ground state.", "The crystal's relaxation began in space group P-1 with 10 atoms in the primitive cell, and ended within 0.03 Å of the higher symmetry of space group I4/m."]}, "run_times": {"this_property": ["Drawing of randomly displaced supercells: 2 s on 4 vCPUs (AMD EPYC).", "r²SCAN single point, 118 runs: from 9 s (30 atoms, 9 k-points) to 36 s (50 atoms, 2×2×2 k-mesh) on 4 vCPUs (AMD EPYC), summing to 39 min.", "r²SCAN single point, 14 runs (50 atoms): from 11 s to 19 s (both of those: 9 k-points) on 16 vCPUs (AMD EPYC), summing to 3.1 min.", "r²SCAN DFPT permittivity and Born charges with their ground state (10 atoms, 5×5×5 k-mesh, further k-points of its own for the field's response): 16 s on 16 vCPUs (AMD EPYC).", "phono3py and FourPhonon, phonon Boltzmann transport with three-phonon scattering and randomly sampled four-phonon processes, after a fit of force constants to given forces (10 atoms, 810 three-phonon q-points): 3.2 min on 16 vCPUs (AMD EPYC).", "Together these used 4.4 vCPU-hours."]}}